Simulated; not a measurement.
{"formula": "K2Ce2NpS6", "space_group": "C2/m", "property": "magnetic ground state among collinear orders", "method": {"name": "r²SCAN+rVV10", "program": "dft", "known_error": "On compounds of Ce, Yb and the actinides in our tests, it told rightly whether a magnet has a net moment or is an antiferromagnet in 29 of 41, and gave moments to 30 of 43 that have no magnetic order."}, "notes": ["The moments are spins alone, and a site's is that within a sphere whose radius is about 0.4 of its atom's shortest bond.", "A label such as S1 counts that element's sites, in the structure's order.", "The values with spin–orbit coupling rest on a further run, with no atom moved and the spins started along c. All the others leave it out. A small change in Ce's spin doesn't show that the coupling matters little.", "r²SCAN leaves the 4f electron of trivalent Ce at the Fermi level, which can make an insulator a metal. A partly filled 4f shell has several states in r²SCAN, and a calculation can end in one that is up to 0.1 eV per atom above the lowest.", "A partly filled 5f shell has several states in r²SCAN, and a calculation can end in one that is up to 0.1 eV per atom above the lowest, with another gap and another ranking of the magnetic orders.", "The moments on neptunium are the spins alone, without the orbital moment, which opposes the spin and is usually as large or larger. The real moments on neptunium, and their order, may be quite different, or they may vanish.", "r²SCAN puts the filled 5f levels of neptunium too high and the empty ones too low, so the real gap may be much wider than r²SCAN's.", "The moment on Ce is the spin alone, without the orbital moment, which opposes the spin and is usually larger."], "caution": "Some of these results are doubtful; see the notes after them.", "structure": {"cell": {"a": 7.205, "b": 12.372, "c": 7.703, "beta": 108.28}, "sites": [["K", "4g", 0, 0.17, 0], ["Ce", "4h", 0, 0.3346, 0.5], ["Np", "2c", 0, 0, 0.5], ["S", "4i", 0.2477, 0, 0.2986], ["S", "8j", 0.2264, 0.1618, 0.7007]], "relaxed_in": "r²SCAN+rVV10", "starting_structure": "a calculated one from the Alexandria database"}, "values": {"magnetic_order": "ferromagnetic", "kind_of_order_is_decided_in_this_method": false, "net_moment_μB_per_formula_unit": 5.0, "magnetisation_T": 0.18, "site_moments_μB": {"Ce": 0.95, "Np": 3.0, "S1": -0.04, "S2": -0.04}, "with_spin_orbit": {"sizes_of_spin_moments_μB": {"Ce": 0.93, "Np": 2.85}, "net_spin_moment_μB_per_formula_unit": 4.85}, "without_it_on_the_same_k_points": {"sizes_of_spin_moments_μB": {"Ce": 0.95, "Np": 3.0}, "net_spin_moment_μB_per_formula_unit": 5.0}, "list_of_orders": [{"order": "spins opposed in all of the Np–Np pairs at 7.16 Å, 1/3 of the Ce–Np pairs at 4.14 Å and all at 7.69 Å", "energy_meV_per_magnetic_atom": -57}, {"order": "spins opposed in all of the Np–Np pairs at 7.16 Å, 2/3 of the Ce–Np pairs at 4.14 Å and none at 7.69 Å", "energy_meV_per_magnetic_atom": -3.1}, {"order": "parallel spins", "energy_meV_per_magnetic_atom": 0}, {"order": "Ce opposed to Np (spins opposed in none of the Np–Np pairs at 7.16 Å, all of the Ce–Np pairs at 4.14 Å and all at 7.69 Å)", "energy_meV_per_magnetic_atom": 11.7}]}, "ground_state": {"method": "r²SCAN+rVV10", "program": "dft", "energy_above_hull_meV_per_atom": 43}, "notes_on_the_results": {"notes": ["By their coarse meshes of k-points, the list's energies can be several meV off.", "The magnetic order is undecided, since the states that were compared may fill their orbitals differently. The values are for the one that ends lowest.", "This is the lowest state found from 11 collinear starts. The list's distances and energies, per Ce or Np atom, are from rougher runs with fewer k-points, on the structure relaxed from parallel spins. With the two compared states relaxed and with the full k-points, the best other state lies 26 meV per Ce or Np atom higher. The list leaves out further states, from 0.0 up.", "The rougher runs and the final ones disagree by far more than their k-points explain, so they probably reached different fillings of the orbitals. So the differences from parallel spins in the list aren't couplings of the spins, and the order is in doubt."]}}